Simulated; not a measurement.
{"formula": "LaPt2CuGa", "space_group": "I-4m2", "property": "orbital make-up of the electronic states", "method": {"name": "r²SCAN, with Löwdin's projections of the states", "program": "our DFT code", "known_error": "In our tests on 61 crystals, our DFT code and VASP agreed within 0.05 eV on a centre and 1 point on a share nine times in ten, but another choice of orbitals often changes a share by 10 to 60% of itself, and typically moves a centre by 0.1 eV, or by 0.3 for an early metal's d and 0.7 for a metal's p."}, "notes": ["Our DFT code projects the states on free atoms' orbitals, made orthogonal by Löwdin's method, and our own script averages over energy, so counts and shares are approximate.", "A shell's centre is the mean energy of the middle 80% of its filled states, over all its element's atoms, and its marks are the means around their 10% and 90% points. Its count includes its share of the bonds, so a formally empty shell has one too.", "Energies are from the Fermi level, and states are counted down to −12 eV, or −17 for La 5d, Ga 4s and Ga 4p. A shell may have gaps between its marks, so its centre is a mean and needn't be a level. Weight in a distant band can pull a mark far out, and the centre too.", "Densities of states are of both spins, and are converged to about 5%, except beside narrow peaks and in dips. Those at the Fermi level are averaged over about 0.1 eV, so beside a steep edge they take in its tail.", "The rest of the states lies in shells that aren't named, such as most elements' outer s, or in no orbital, as between the atoms. Most metals' empty p shells aren't projected on, so their neighbours' counts and shares take in part of that weight.", "The d shell of La is wide enough to take in part of the neighbours' states, so its weight in the filled states and at the Fermi level can be too high.", "The f shell of La is empty in the free atom, so its count is mixed in from other states, and its weight in the filled states and at the Fermi level depends much on the projection.", "These states are calculated without spin–orbit coupling, which would split Pt 5d."], "structure": {"cell": {"a": 4.093, "c": 11.441}, "sites": [["La", "2a", 0, 0, 0], ["Pt", "4e", 0, 0, 0.3824], ["Cu", "2c", 0, 0.5, 0.25], ["Ga", "2d", 0, 0.5, 0.75]], "relaxed_in": "r²SCAN", "starting_structure": "a calculated one from the Alexandria database"}, "values": {"filled_shells": {"La 5d": {"electrons_per_atom": 2.0, "centre_eV": -3.05, "lower_mark_eV": -6.0, "upper_mark_eV": -0.5}, "La 4f": {"electrons_per_atom": 0.2, "centre_eV": -2.38, "lower_mark_eV": -4.7, "upper_mark_eV": -0.3}, "Pt 5d": {"electrons_per_atom": 9.0, "centre_eV": -3.54, "lower_mark_eV": -4.9, "upper_mark_eV": -1.6}, "Cu 3d": {"electrons_per_atom": 9.7, "centre_eV": -2.66, "lower_mark_eV": -4.2, "upper_mark_eV": -1.5}, "Ga 4s": {"electrons_per_atom": 1.3, "centre_eV": -6.86, "lower_mark_eV": -8.7, "upper_mark_eV": -1.4}, "Ga 4p": {"electrons_per_atom": 2.2, "centre_eV": -3.7, "lower_mark_eV": -6.1, "upper_mark_eV": -0.4}}, "states_at_the_fermi_level_per_eV_per_atom": 0.44, "mean_states_per_eV_per_atom_in_ranges_from_the_fermi_level": {"−1.5 to 0 eV": 0.57, "−0.3 to 0 eV": 0.44, "0 to 0.3 eV": 0.45, "0 to 1.5 eV": 0.57}, "shares_at_the_fermi_level_percent": {"Pt 5d": 24, "Ga 4p": 23, "La 5d": 20, "Cu 3d": 6, "La 4f": 4, "Ga 4s": 4, "the rest": 19}, "states_at_the_fermi_level_per_eV_per_atom_of_its_element": {"La 5d": 0.44, "La 4f": 0.082, "Pt 5d": 0.27, "Cu 3d": 0.13, "Ga 4s": 0.08, "Ga 4p": 0.5}}, "ground_state": {"method": "r²SCAN", "program": "our DFT code", "energy_above_hull_meV_per_atom": 63, "magnetic_order": "none"}, "notes_on_the_results": {"notes": ["Within 1.5 eV of the Fermi level the density of states, per eV and atom and averaged over about 0.1 eV, is highest (1.59) at the lower end of that range. Within 1.5 eV of the Fermi level it is lowest (0.38) at −0.90 eV."]}, "run_times": {"this_property": ["Our DFT code, r²SCAN single point with density of states (5 atoms, 9×9×9 k-mesh, 17×17×17 k-mesh for the density of states): 81 s on 4 vCPUs (AMD EPYC)."]}}